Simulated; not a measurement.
{"material": "Two layers of InSe, parallel, under a vertical pressure of 4 GPa", "series": ["Two layers of InSe, parallel: the vertical pressure changes"], "method": "Plane-wave PAW DFT in VASP, with static nuclei and a dipole correction, for a free-standing stack. It's relaxed in r²SCAN+rVV10 at 380 eV and 9×9 k-points, and again in each of rev-vdW-DF2, optB86b-vdW and LDA, on that method's own lattice. The lattice is the lone layer's. HSE06-D3(BJ) gives single points on the r²SCAN+rVV10 structures, at 350 eV and 6×6 k-points. Levels are generalised Kohn–Sham ones, on the mesh and the lines of symmetry, or for HSE06 on its mesh and at the main method's edges and valleys. Spin–orbit coupling is left out unless it's named, and starts with spin were tried in r²SCAN+rVV10. Each layer's type of structure is assumed, and it may never have been made in that form. The whole upper layer is shifted along the cell's long diagonal, and at each shift only its mean place in the plane is held. Each stacking keeps its symmetry, which in the hollows is threefold. Barriers and stresses are read from a Fourier series through those energies and slopes. The pressure is a constant force on the outermost atoms, whose work the energies include. Real bilayers switch by moving their walls, so the barrier gives no coercive field. The FFT grids are set by hand, so that compared runs share them, and VASP warns wherever one is under its accurate size.", "definitions": "In the eclipsed stacking the facing anions lie over each other, and the hollow ones are a third and two thirds of the cell's long diagonal from it. A stacking's letters are its planes' sites from the bottom, with capitals for the anions and a space between layers. Two layers are parallel if the sites run the same way from the first plane of each to its second. The binding energy is against the layers alone on the same lattice, per area of one interface, and a spacing is between the facing planes of atoms. The potential's step is the electrostatic potential in the vacuum above less that below, and so is positive where the dipole points up. An electron's vacuum level is that much higher below than above. The polarisation is the dipole per area, which is ε₀ times the step. The moved electrons are those that cross the middle of a gap as the layers are put together.", "known_errors": ["Against measurements, r²SCAN+rVV10's mean absolute error, as a share of their mean, is 16% for the steps of BN's and four dichalcogenides' parallel stacks of 2 to 6 layers (chiefly Wang et al., arXiv:2108.07659, and Cao et al., arXiv:2407.20303; 14 values, mostly too low; 18% in changes between like cases, with 13 of 16 the right way; mark met); 2.8% for a BN bilayer's steps up to 1.7 GPa (arXiv:2609.30491; 5 values, mostly too high; 13% in changes between like cases, with 10 of 10 the right way; mark met); 6% for the splittings at K between the layers of WSe₂ (2 values; 36% in changes between like cases, with 1 of 1 the right way; mark met); 7% for bilayers' shear modes (10 values, mostly too low; 29% in changes between like cases, with 4 of 4 the right way; mark met); 6% for their breathing modes (7 values, mostly too low; 48% in changes between like cases, with 5 of 5 the right way; mark met); 51% for a shear wall's width in WS₂ (Weston et al., arXiv:1911.12664, who don't define it; 1 value, too high; mark missed); 0.3% for hexagonal layers' lattice constants, against their bulk crystals' (11 values, mostly too high; 2.2% in changes between like cases, with 53 of 53 the right way; mark met); 1.6% for the distances between layers' middles, against their bulk crystals' (13 values, mostly too high; 3.4% in changes between like cases, with 67 of 67 the right way; mark met). The marks are our own, and were set beforehand.", "Barriers and binding energies weren't checked against measurements. In an early sample of these bilayers, the bridge's energy differs from the RPA's by 6% (40 cases, and 30% at worst) in r²SCAN+rVV10, and by 77% (40 cases, mostly above, and 124% at worst) in HSE06-D3(BJ). Neither the RPA nor HSE06-D3(BJ) has its own spacings, on which that energy depends steeply.", "The LDA has no long-range dispersion. Its binding energies in an early sample of bilayers differ from r²SCAN+rVV10's by 34% (144 cases, mostly below, and 50% at worst).", "In an early sample, Quantum ESPRESSO differs from VASP by 7% (47 cases, mostly below, and at worst −9.9 against +1.9 mV) in the step, and 11% (56 cases, mostly below, and 18% at worst) in the bridge's energy. Each such percentage is the sum of the differences' sizes over the sum of the values'. A later case can differ by more than the sample's worst.", "A Janus layer's own step differs between the codes through Quantum ESPRESSO's potentials, which were made for PBE. In one MoSSe layer its step is 11% under VASP's with PseudoDojo's and 5% over with SG15's, while harder potentials move VASP's by under 2%.", "Band edges and gaps weren't checked against measurements. These methods' gaps, HSE06's included, are usually under a free layer's quasiparticle gap."], "layers_from_the_bottom": [{"layer": "InSe", "structure": "of GaSe's type", "r²SCAN+rVV10": {"own_lattice_constant_A": 4.005, "strain_percent": 0.0, "size_of_its_own_step_V": 0.0}}], "symmetry": "The two hollow stackings are each other's mirror images, with the same energy and opposite dipoles. So only the first is listed, and the bridge and the eclipsed stacking have no vertical dipole.", "lattice_constant_A": {"r²SCAN+rVV10": 4.005, "rev-vdW-DF2": 4.035, "optB86b-vdW": 4.022, "LDA": 3.951}, "stackings": {"first hollow": {"sites": "AbbA BccB", "spacing_A": {"r²SCAN+rVV10": 2.656, "rev-vdW-DF2": 2.554, "optB86b-vdW": 2.56, "LDA": 2.479}, "potential's_step_mV": {"r²SCAN+rVV10": -5.8, "rev-vdW-DF2": -13.6, "optB86b-vdW": -15.8, "LDA": -23.4, "HSE06-D3(BJ)": -1.6}, "upward_force_left_on_the_upper_layer_eV_per_A_per_cell": {"HSE06-D3(BJ)": -0.158}, "electrons_moved_up_1e12_per_cm2": {"r²SCAN+rVV10": [0.83]}, "rise_of_the_mean_potential_at_the_atoms_between_the_layers_mV": {"r²SCAN+rVV10": -5.5, "rev-vdW-DF2": -13.6, "rev-vdW-DF2 with spin–orbit coupling": -13.9, "optB86b-vdW": -15.7, "LDA": -24.6, "HSE06": -0.7}, "shear_mode_of_rigid_layers_per_cm": {"r²SCAN+rVV10": 23.0, "rev-vdW-DF2": 23.7, "optB86b-vdW": 23.7, "LDA": 25.1}, "breathing_mode_of_rigid_layers_per_cm": {"r²SCAN+rVV10": 40.7, "rev-vdW-DF2": 41.4, "optB86b-vdW": 41.3, "LDA": 43.2}, "gap_eV": {"r²SCAN+rVV10": 1.318, "rev-vdW-DF2": 0.77, "rev-vdW-DF2 with spin–orbit coupling": 0.751, "optB86b-vdW": 0.841, "LDA": 0.895, "HSE06": 1.646}, "valence_and_conduction_edges_against_the_vacuum_above_eV": {"r²SCAN+rVV10": [-5.711, -4.393], "rev-vdW-DF2": [-5.655, -4.884], "rev-vdW-DF2 with spin–orbit coupling": [-5.628, -4.877], "optB86b-vdW": [-5.625, -4.783], "LDA": [-5.608, -4.713], "HSE06": [-5.914, -4.268]}, "their_places": {"r²SCAN+rVV10": ["0.19 of the way from Γ to K, with 51% and 49% on the layers from the bottom", "Γ, with 46% and 54% on the layers from the bottom"], "rev-vdW-DF2 with spin–orbit coupling": ["0.19 of the way from Γ to K, with 52% and 48% on the layers from the bottom", "Γ, with 45% and 55% on the layers from the bottom"], "HSE06": ["0.19 of the way from Γ to K, with 51% and 49% on the layers from the bottom", "Γ, with 46% and 54% on the layers from the bottom"]}}, "bridge": {"sites": "midway between the hollows", "energy_over_the_first_hollow_meV_per_cell": {"r²SCAN+rVV10": 63.75, "LDA": 69.9, "HSE06-D3(BJ)": 76.32}, "spacing_A": {"r²SCAN+rVV10": 2.778, "LDA": 2.615}, "upward_force_left_on_the_upper_layer_eV_per_A_per_cell": {"HSE06-D3(BJ)": -0.146}}, "eclipsed": {"sites": "AbbA AbbA", "energy_over_the_first_hollow_meV_per_cell": {"r²SCAN+rVV10": 336.73, "rev-vdW-DF2": 353.08, "optB86b-vdW": 352.49, "LDA": 345.87, "HSE06-D3(BJ)": 397.49}, "spacing_A": {"r²SCAN+rVV10": 3.37, "rev-vdW-DF2": 3.299, "optB86b-vdW": 3.298, "LDA": 3.249}, "upward_force_left_on_the_upper_layer_eV_per_A_per_cell": {"HSE06-D3(BJ)": -0.13}}}, "sliding_between_the_hollows": {"change_in_the_step_from_the_first_to_the_second_mV": {"r²SCAN+rVV10": 11.7, "rev-vdW-DF2": 27.2, "optB86b-vdW": 31.5, "LDA": 46.8, "HSE06-D3(BJ)": 3.1}, "half_the_change_in_polarisation_pC_per_m": {"r²SCAN+rVV10": 0.052, "rev-vdW-DF2": 0.12, "optB86b-vdW": 0.14, "LDA": 0.207, "HSE06-D3(BJ)": 0.014}, "methods_agree_on_that_change's_sign": "yes", "barrier_from_the_lower_hollow_meV_per_cell": {"r²SCAN+rVV10": 63.75, "LDA": 69.9}, "barrier_from_the_lower_hollow_meV_per_A2": {"r²SCAN+rVV10": 4.589, "LDA": 5.17}, "largest_shear_stress_out_of_the_lower_hollow_MPa": {"r²SCAN+rVV10": 991.0, "rev-vdW-DF2": 1030.0, "optB86b-vdW": 1034.0, "LDA": 1136.0}}, "lone_wall_between_opposite_domains": {"model": "These are worked out from each method's sliding curve and the layer's stiffness, by the continuum Frenkel–Kontorova model of two flat sheets that share the strain, and not from a cell with a wall in it. A shear wall runs along the slip, and a tensile one across it. The width is the slip over its steepest gradient.", "layer's_C11_and_C12_N_per_m": {"r²SCAN+rVV10": [59.9, 17.5], "rev-vdW-DF2": [51.9, 13.9], "optB86b-vdW": [52.7, 14.4], "LDA": [57.5, 16.5]}, "shear_wall's_energy_eV_per_nm": {"r²SCAN+rVV10": 1.165, "rev-vdW-DF2": 1.129, "optB86b-vdW": 1.129, "LDA": 1.202}, "shear_wall's_width_nm": {"r²SCAN+rVV10": 1.96, "rev-vdW-DF2": 1.83, "optB86b-vdW": 1.83, "LDA": 1.8}, "tensile_wall's_energy_eV_per_nm": {"r²SCAN+rVV10": 1.959, "rev-vdW-DF2": 1.865, "optB86b-vdW": 1.872, "LDA": 2.013}, "tensile_wall's_width_nm": {"r²SCAN+rVV10": 3.3, "rev-vdW-DF2": 3.03, "optB86b-vdW": 3.04, "LDA": 3.01}}, "r²SCAN+rVV10_along_the_long_diagonal": {"shift_from_the_eclipsed_stacking_A": [0.0, 1.156, 2.312, 2.89, 3.469], "energy_meV_per_cell": [336.73, 182.52, 0.0, 33.17, 63.75], "spacing_A": [3.37, 2.965, 2.656, 2.712, 2.778], "potential's_step_mV": [0.0, 4.6, -5.8, -2.3, 0.0]}, "r²SCAN+rVV10_structure_in_the_first_hollow": {"cell_A": [[3.4685, -2.0026, 0.0], [3.4685, 2.0026, 0.0], [0.0, 0.0, 28.0]], "fractional_positions": {"Se": "0.0000 0.0000 0.2666; 0.0000 0.0000 0.4526; 0.3333 0.3333 0.5475; 0.3333 0.3333 0.7333", "In": "0.3333 0.3333 0.3106; 0.3333 0.3333 0.4083; 0.6667 0.6667 0.5917; 0.6667 0.6667 0.6893"}}, "run_times": ["r²SCAN+rVV10 relaxation in VASP, 5 runs (4 to 8 atoms): 88 to 1,236 s each on 8 vCPUs (AMD EPYC, Intel Xeon).", "r²SCAN+rVV10 relaxation in VASP, 7 runs (4 to 8 atoms): 197 to 2,599 s each on 16 vCPUs (AMD EPYC, Intel Xeon).", "r²SCAN+rVV10 single point and bands in VASP (8 atoms): 405 s on 16 vCPUs (AMD EPYC).", "r²SCAN+rVV10 single points in VASP (8 atoms): 1,031 s on 8 vCPUs (AMD EPYC).", "rev-vdW-DF2 relaxation in VASP, 9 runs (4 to 8 atoms): 66 to 1,071 s each on 8 vCPUs (AMD EPYC, Intel Xeon).", "rev-vdW-DF2 single point and bands in VASP (8 atoms): 147 s on 16 vCPUs (AMD EPYC).", "rev-vdW-DF2 single point and bands with spin–orbit coupling in VASP (8 atoms): 473 s on 32 vCPUs (AMD EPYC).", "rev-vdW-DF2 single points in VASP (8 atoms): 383 s on 8 vCPUs (AMD EPYC).", "optB86b-vdW relaxation in VASP, 9 runs (4 to 8 atoms): 85 to 1,106 s each on 8 vCPUs (AMD EPYC).", "optB86b-vdW single point and bands in VASP (8 atoms): 177 s on 16 vCPUs (AMD EPYC).", "optB86b-vdW single points in VASP (8 atoms): 475 s on 8 vCPUs (AMD EPYC).", "LDA relaxation in VASP, 9 runs (4 to 8 atoms): 34 to 742 s each on 8 vCPUs (AMD EPYC).", "LDA single point and bands in VASP (8 atoms): 105 s on 16 vCPUs (AMD EPYC).", "LDA single points in VASP (8 atoms): 253 s on 8 vCPUs (AMD EPYC).", "HSE06-D3(BJ) single point in VASP, 3 runs (8 atoms): 495 to 838 s each on 32 vCPUs (AMD EPYC, Intel Xeon).", "r²SCAN+rVV10 single points with spin in VASP (8 atoms): 814 s on 8 vCPUs (AMD EPYC).", "r²SCAN+rVV10 single points of the layers, together and alone, in VASP (8 atoms): 416 s on 8 vCPUs (AMD EPYC)."]}